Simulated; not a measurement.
{"formula": "CuFeSe2", "space_group": "P-42m", "property": "each d shell's own U and V, and the gap and moments with them", "method": {"name": "linear response for U and V in r²SCAN, starting from the crystal as relaxed in r²SCAN", "program": "dft", "settings": {"element": "Fe"}, "run_in": "r²SCAN+U+V", "in_general": "U, the repulsion within a d shell, and V, that with the ligands' p shells, come from their occupations' response to shifted levels, self-consistently in r²SCAN, on the ground state's structure and magnetic order. A U belongs to its functional and orbitals, here the 2+ ions'. Gaps missed measured ones by 0.4 eV on average in chlorides, bromides and chalcogenides, and 1 in oxides. MnF₂'s is over 3 eV too narrow. The DFT code calculates the states, their responses and each U and V. Our own scripts take means, gaps and orbitals' shares from its outputs, and the middle of any V that it gives only as a range.", "caveats": ["X-rays barely tell Cu from Fe. Here Fe is on two sites in equal numbers, as Mössbauer spectra show. The structure was published in P-42c, but lies within 0.1 Å of one in P-42m with half the cell."]}, "caution": "Some of these results are doubtful; see the notes after them.", "values": {"mean_U_by_linear_response_in_r²SCAN_in_eV": null, "mean_V_to_the_ligands_by_linear_response_in_r²SCAN_in_eV": null, "band_gap_by_r²SCAN+U+V_in_eV": null, "band_gap_by_r²SCAN+U_with_its_own_U_and_no_V_in_eV": null, "largest_moment_of_an_atom_by_r²SCAN+U+V_in_μB": null}, "structure": {"cell": {"a": 5.54, "c": 5.595}, "sites": [["Cu", "2e", 0.5, 0, 0], ["Fe", "1a", 0, 0, 0], ["Fe", "1c", 0, 0, 0.5], ["Se", "4n", 0.2474, 0.2474, 0.2536]], "relaxed_in": "r²SCAN", "starting_structure": "a guess, made by exchanging Cu and Fe in an entry of the Crystallography Open Database"}, "notes_on_the_results": {"notes": ["Linear response in the DFT code, in r²SCAN, gives this crystal no U. With a first guess of U, 6.2 eV on Fe, the lowest state that was found in this cell has moments, and a gap of under 0.3 eV or none. In our tests the response of a magnetic metal seldom gave a sound U."], "on_the_method": {"caveats": ["In our tests the response of a magnetic metal seldom gave a sound U."]}}, "run_times": {"this_calculation": ["r²SCAN+U+V ground-state search (32 atoms, 2 k-points, spin-polarised): 14 min on 60 vCPUs (AMD EPYC)."]}}